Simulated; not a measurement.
{"material": "amorphous Hf₃₈Zr₂₄Ta₂₁Nb₁₇ oxide", "nominal_atomic_percent": {"Hf": 11.91, "Nb": 5.33, "O": 68.65, "Ta": 6.58, "Zr": 7.52}, "how_its_cells_were_made": "The learned potential PET-MAD-S 1.6 cooled 6 melts of about 100 atoms (starting temperature 3900 to 4400 K) at 85 to 97 K/ps, with its pressure corrected to DFT's, to 45% of their starting temperature, and then to 300 K in a few ps. VASP, in r²SCAN+rVV10 without spin, then relaxed each glass's atoms and volume at 0 K. Springs kept the hot anions from pairing. So fast a quench leaves more disorder than a real glass has, and the composition may really crystallise or unmix.", "cells": 6, "density": {"method": "The volume that VASP's r²SCAN+rVV10 gave after the learned potential's quench.", "known_error": "It was 4% from the measured density (root mean square) in 45 oxide glasses and dense films.", "g_per_cm3": 7.34}, "thermal_conductivity": {"method": "Calculated by the harmonic theory of Allen and Feldman, in r²SCAN+rVV10 without spin, by our plane-wave PAW DFT code. That relaxed each cell's atoms again at its volume, to 0.003 eV/Å, and found its force constants by perturbation theory, at 500 eV and Γ. They were interpolated to 4×4×4 wavevectors, with the long-ranged forces of the Born charges. A mode's diffusivity sums its couplings to the others by the heat flux, and we gave that sum's delta function a Gaussian's standard deviation of 1.1 meV, which is four spacings of the lower half of the modes. The modes have Bose–Einstein statistics, and the structure is frozen at every temperature. Anharmonicity, the long free paths of sound waves, any electrons' heat and a film's interfaces are left out.", "known_error": "It usually reads low, and it failed its check on films. For about 55 bulk oxide glasses at room temperature, it gave a median 0.8 of the measured value, and 0.65 to 1.1 for eight in ten. About a quarter of those were measured as diffusivities, which we multiplied by our own heat capacities. For 19 oxide and nitride films the median was 0.8 too, but that range was 0.5 to 1.6, and it predicted the changes between one laboratory's films no better than assuming none. In–Zn and In–Ga–Zn oxides read 0.45 to 0.75, and no oxide of Hf or Zr could be checked. Other temperatures are nearly unchecked, and the cold values can be much lower still, as Si₃N₄'s was at 100 K.", "numerical_tests": "In tests on three to fourteen oxide cells each, other k-points, a higher cutoff or HSE06 moved the value at 300 K by under 2%. Twice the atoms moved Al₂O₃'s by 2%, and SiO₂'s by −1 ± 8%. VASP's force constants, with our own sum, agreed within 3% in two cells.", "cautions": ["Some of these results are doubtful; see the notes after them."], "at_300_k_w_per_m_k": 0.825, "its_standard_error_over_the_cells": 0.02, "by_cell_at_300_k_w_per_m_k": {"1": 0.825, "2": 0.848, "3": 0.79, "4": 0.876, "5": 0.775, "6": 0.837}, "thermal_diffusivity_at_300_k_mm2_per_s": 0.339, "by_temperature_w_per_m_k": {"100 K": 0.405, "150 K": 0.56, "200 K": 0.677, "250 K": 0.763, "300 K": 0.825, "400 K": 0.905, "500 K": 0.95, "600 K": 0.978}, "notes_on_the_results": {"cautions": ["In cells 1, 2, 3 and 4, some interpolated modes away from Γ are imaginary, and are left out.", "In cell 3, halving or doubling the Gaussian changes the value at 100 K by 13%."]}}, "minimum_thermal_conductivity": {"method": "Cahill and Pohl's formula, for comparison, with the speeds of sound from Voigt's averages of VASP's r²SCAN+rVV10 elastic constants. For those a learned potential proposed how the ions follow a strain.", "known_error": "For about 75 oxides and nitrides, the value at 300 K was a median 1.0 times the measured one, and 0.7 to 1.6 for eight in ten. Such cells' Young's moduli average about a fifth under the measured ones, so the speeds are probably a tenth low.", "longitudinal_and_transverse_speeds_km_per_s": [4.76, 2.47], "at_300_k_w_per_m_k": 0.9, "at_high_temperature_w_per_m_k": 0.99}, "thermodynamics": {"method": "Our harmonic sums over the same r²SCAN+rVV10 modes of our DFT code, at constant volume.", "known_error": "They weren't checked against measurements. They leave out anharmonicity, expansion, the glass transition and the configurational entropy.", "heat_capacity_j_per_g_k": {"100 K": 0.137, "150 K": 0.206, "200 K": 0.261, "250 K": 0.302, "300 K": 0.332, "400 K": 0.372, "500 K": 0.394, "600 K": 0.408}, "vibrational_entropy_at_300_k_j_per_k_and_mole_of_atoms": 19.6, "zero_point_energy_mev_per_atom": 69.8}, "vibrations": {"method": "Our sums over the same harmonic r²SCAN+rVV10 modes and Allen–Feldman diffusivities of our DFT code, with the cells pooled. A participation ratio is 1 where all atoms share a mode's energy equally.", "known_error": "They weren't checked against measurements. In four cells of various glasses, VASP's wavenumbers agreed within about 5 cm⁻¹ (root mean square). So small a cell describes the lowest band poorly, and overstates a localised mode's participation ratio.", "columns": ["per cent of the modes", "their mean diffusivity in mm²/s", "per cent of the conductivity at 300 K", "their mean participation ratio at Γ", "per cent of the infrared intensity at Γ, by the Born charges of every cell"], "by_wavenumber_per_cm": {"0 to 50": [1.6, 0.963, 6.2, 0.16, 0.1], "50 to 100": [7.5, 0.494, 14.5, 0.24, 0.6], "100 to 150": [9.2, 0.4, 14.1, 0.28, 1.7], "150 to 200": [8.5, 0.338, 10.8, 0.35, 3.6], "200 to 250": [8.8, 0.292, 9.2, 0.39, 5.5], "250 to 300": [8.0, 0.286, 7.8, 0.38, 10.1], "300 to 350": [7.4, 0.288, 6.9, 0.38, 11.2], "350 to 400": [6.9, 0.29, 6.1, 0.36, 11.6], "400 to 450": [6.9, 0.288, 5.6, 0.34, 9.3], "450 to 500": [6.5, 0.27, 4.5, 0.3, 10.1], "500 to 550": [5.5, 0.274, 3.6, 0.27, 7.8], "550 to 600": [5.0, 0.274, 3.0, 0.26, 6.5], "600 to 650": [4.6, 0.279, 2.5, 0.24, 6.8], "650 to 700": [3.3, 0.297, 1.8, 0.26, 5.9], "700 to 750": [2.7, 0.316, 1.3, 0.26, 2.7], "750 to 800": [2.5, 0.326, 1.1, 0.23, 2.1], "800 to 850": [2.3, 0.213, 0.6, 0.17, 1.9], "850 to 900": [1.7, 0.13, 0.2, 0.1, 1.2], "900 to 950": [1.0, 0.085, 0.1, 0.06, 1.0], "950 to 1000": [0.1, 0.024, 0.0, 0.04, 0.1]}}, "dielectric_response": {"method": "Perturbation theory in r²SCAN+rVV10 by our DFT code, on a shifted 2×2×2 mesh, with the ions' part from the harmonic modes at Γ. One soft mode can dominate that part in a cell, so these are medians over every cell.", "known_error": "These weren't themselves checked against measurements. In 356 oxide cells both constants were a median 2% above those of a method in VASP, whose static constant erred by about 25% against measured oxides. That one was 1.6 to 1.8 times too high for five of nine films with much La or Zr, and only 0.4 to 0.6 of the four highest measured constants, those of Nb₂O₅, SrTa₂O₆, LaLuO₃ and a bismuth borate.", "electronic_dielectric_constant": 4.59, "static_dielectric_constant": 22.6, "mean_born_charges_e": {"Hf": 5.24, "Nb": 5.79, "O": -2.53, "Ta": 6.13, "Zr": 5.3}}, "run_times": ["r²SCAN+rVV10 relaxation, perturbation theory with a field and Allen–Feldman sums in our DFT code, 6 runs (99 to 102 atoms): 600 to 807 s each on 16 vCPUs (AMD EPYC)."]}